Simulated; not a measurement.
{"formula": "UBr2Cl2", "space_group": "C2/m", "property": "altermagnetism and spin splitting", "method": {"name": "r²SCAN+rVV10", "program": "dft", "known_error": "Its classing of a given order agreed with a second analysis for all 137 antiferromagnets in our tests, so it is as sure as the calculated order and structure."}, "notes": ["These values belong to the calculated collinear order, which may well not be the real one, and another order would have others.", "The values leave out spin–orbit coupling.", "The remaining notes are on the crystal's structure and ground state.", "A partly filled 5f shell has several states in r²SCAN, and a calculation can end in one that is up to 0.1 eV per atom above the lowest, with another gap and another ranking of the magnetic orders.", "The moments on uranium are the spins alone, without the orbital moment, which opposes the spin and is usually as large or larger. The real moments on uranium, and their order, may be quite different, or they may vanish.", "r²SCAN puts the filled 5f levels of uranium too high and the empty ones too low, so the real gap may be much wider than r²SCAN's, as it was by 1.5 to 2 eV in our tests of three dioxides.", "With spin–orbit coupling a gap in r²SCAN+rVV10 is usually too narrow, so it needn't be nearer the real one than the gap without.", "r²SCAN+rVV10 can choose the wrong magnetic order, or give one to a crystal that really has none."], "caution": "The crystal's structure or ground state is in some doubt; see the notes after the results.", "structure": {"cell": {"a": 10.809, "b": 8.36, "c": 6.999, "beta": 93.23}, "sites": [["U", "4i", 0.2012, 0, 0.4342], ["Br", "4i", 0.0576, 0, 0.7558], ["Br", "4i", 0.3397, 0, 0.1336], ["Cl", "8j", 0.1387, 0.3077, 0.3504]], "relaxed_in": "r²SCAN+rVV10", "starting_structure": "a calculated one, made by putting other elements into a structure from the Materials Project or the Crystallography Open Database and relaxing it with the learned potential PET-OMat"}, "values": {"is_altermagnet": false, "largest_spin_moment_within_a_sphere_μB": 1.92}, "ground_state": {"method": "r²SCAN+rVV10", "program": "dft", "energy_above_hull_meV_per_atom": 6, "magnetic_order": "antiferromagnetic", "kind_of_order_is_decided_in_this_method": false}, "notes_on_the_results": {"notes": ["In the calculated order, spins are parallel out to 6.83 Å, and opposed in all of the U–U pairs at 7.00 Å and in all at 7.27 Å. The real crystal's pattern can be another.", "It isn't an altermagnet, since a translation takes one spin's atoms to the other's, which makes the two spins' bands the same at every k-point. None of the orders that were searched is one.", "The remaining notes are on the crystal's structure and ground state.", "The magnetic order is undecided, since the lowest states are too close to rank with confidence.", "The gap depends on the order: in r²SCAN+rVV10 and on the same k-points, another state, with a net moment of 2.0 μB per formula unit, has a gap that is 0.07 eV narrower."]}}